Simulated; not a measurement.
{"formula": "YPd2Sn", "space_group": "Fm-3m", "property": "surface energy and work function", "of": {"face": "(1 1 1)", "terminations": ["Pd, with Sn at 0.97 Å beneath it as cut", "Y, with Pd at 0.98 Å beneath it as cut"]}, "method": {"name": "r²SCAN on a slab", "program": "dft", "known_error": "In our r²SCAN tests, work functions were 0.2 eV too low on average and up to 0.7 (37 faces of 16 crystals), and five elements' mean surface energies within 21% of measurement; compounds' are untested."}, "notes": ["The surface stress is rough: in our test on one face of a metal, it went from 0.8 to 1.9 N/m with the mesh and the thickness.", "The cut breaks 20.3 Y–Pd (2.92 Å), 15.2 Pd–Pd (3.38 Å), 15.2 Y–Sn (3.38 Å) and 10.1 Pd–Sn (2.92 Å) bonds per nm², for the two new faces together.", "The slab's two sides differ, so its energy and stress are their means, and any pair of numbers is in the order of the terminations.", "The slab is bare and stoichiometric. A learned potential (PET-OMat) chose its cut and starting positions, from which r²SCAN relaxed it, with its middle held. A reconstruction may have been missed, and no other thickness was tried.", "The values leave out spin–orbit coupling.", "The remaining notes are on the crystal's structure and ground state.", "A real form can lie above another if it is made at high pressure or temperature. DFT can also misrank two forms, as r²SCAN puts rutile above anatase, and hcp Co above bcc."], "caution": "Some of these results are doubtful; see the notes after them.", "structure": {"cell": {"a": 6.752}, "sites": [["Y", "4a", 0, 0, 0], ["Pd", "8c", 0.25, 0.25, 0.25], ["Sn", "4b", 0.5, 0.5, 0.5]], "relaxed_in": "r²SCAN", "starting_structure": "a measured one from the Crystallography Open Database", "slab": {"atoms": 16, "thickness_A": 15.6, "surface_cell": {"a": 4.77, "b": 4.77, "gamma": 120.0}}}, "values": {"mean_surface_energy_J_per_m2": 1.3, "work_function_eV": [4.5, 2.57], "mean_tensile_surface_stress_averaged_over_directions_N_per_m": 3.1, "outer_atoms_move_out_from_slab_middle_A": [{"Pd": -0.27}, {"Y": -0.08}]}, "ground_state": {"method": "r²SCAN", "program": "dft", "energy_above_hull_meV_per_atom": 27, "magnetic_order": "none"}, "notes_on_the_results": {"notes": ["Another cut of this face gives 1.25 J/m².", "Another cut of this face, which the learned potential puts about as low or lower, wasn't calculated to the end or failed a check.", "The remaining notes are on the crystal's structure and ground state.", "The crystal lies 27 meV per atom above another structure of this formula, one built by analogy with a form of YPt₂Sn, in space group P6_3/mmc."]}, "run_times": {"this_property": ["The learned potential PET-OMat, first guess at the structure, which DFT may not use (4 atoms): 8 s on 4 vCPUs (Intel Xeon).", "The learned potential PET-OMat, screening and relaxations of candidate slabs, 3 runs (at most 112 atoms): from 32 s (1 face) to 75 s (8 faces) on 16 vCPUs, summing to 2.4 min.", "r²SCAN relaxation in a fixed cell, 6 runs (cell with vacuum): from 20 s (20 atoms, 64 k-points, 4 steps) to 92 s (40 atoms, 32 k-points, 7 steps) on 16 vCPUs (AMD EPYC), summing to 4.7 min.", "r²SCAN single point, 6 runs: from 32 s (4 atoms, 2,448 k-points) to 5.0 min (28 atoms, 96 k-points, cell with vacuum) on 4 vCPUs, summing to 9.8 min.", "r²SCAN single point, 5 runs (cell with vacuum): from 22 s (16 atoms, 144 k-points) to 74 s (40 atoms, 72 k-points) on 16 vCPUs (AMD EPYC), summing to 3.7 min.", "Together these used 3.5 vCPU-hours.", "These runs were for 6 cuts of its faces together."]}}